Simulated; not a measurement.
{"formula": "Ba4CaCu2O6(CO3)", "space_group": "Amm2", "property": "lattice thermal conductivity", "of": {"temperature_K": 600}, "method": {"name": "the phonons' Boltzmann equation by relaxation times, with three-phonon and isotope scattering, and wave-like tunnelling between branches, on forces from r²SCAN", "program": "The DFT code and phono3py 4.13, with our own scripts for the force constants", "known_error": "In our tests near 300 K, some in PBEsol, crystals that were too anharmonic for this method or had imaginary modes came out at 0.3 to 4 times the measured value."}, "notes": ["The crystal is taken as perfectly ordered, and any mixing of its elements on one kind of site, as in a solid solution, would usually lower the conductivity, and greatly if their masses differ widely.", "An element's sites are numbered in the order in which the structure lists them.", "Wavevectors q are in the reciprocal axes of the conventional cell."], "caution": "Some of these results are doubtful; see the notes after them.", "structure": {"cell": {"a": 8.188, "b": 8.032, "c": 8.271}, "sites": [["Ba", "8f", 0.2333, 0.2479, 0], ["Ca", "2a", 0, 0, 0.254], ["Cu", "2a", 0, 0, 0.7512], ["Cu", "2b", 0.5, 0, 0.2672], ["C", "2b", 0.5, 0, 0.7776], ["O", "2a", 0, 0, 0.5295], ["O", "2a", 0, 0, 0.9748], ["O", "2b", 0.5, 0, 0.9342], ["O", "4c", 0.2812, 0, 0.2641], ["O", "4c", 0.3624, 0, 0.702], ["O", "4d", 0, 0.2253, 0.7513]], "relaxed_in": "r²SCAN", "starting_structure": "a calculated one from the Materials Project"}, "values": {"conductivity_W_per_m_K": null}, "ground_state": {"method": "r²SCAN", "program": "dft", "energy_above_hull_meV_per_atom": 0, "magnetic_order": "none"}, "notes_on_the_results": {"notes": ["The conductivity isn't settled, since the fitted force constants give imaginary phonons, among them one of 10i cm⁻¹ at q = (0, 1/2, 1/2) (in the Brillouin zone of Amm2), with 64% of its kinetic energy on O (49% on O5) and 29% on Ba, which may be the fit's error or a real instability.", "With the imaginary modes simply left out, phono3py gives 0.77 W/(m K) at 600 K, as a mean over directions, with principal values from 0.74 to 0.81. That is by relaxation times and tunnelling, and without four-phonon scattering. It may be far off, and counts as no value. In our test in DFT, five real crystals with modes of up to 110i cm⁻¹ came out at 0.3 to 1.9 times their measured conductivities.", "Its harmonic spectrum, by frozen waves, leaves it unsettled whether any mode is imaginary. The lowest came out at 3i cm⁻¹ at q = (0, 1/2, 1/2).", "The remaining notes are on the crystal's structure and ground state.", "At its size, the gap in r²SCAN is typically 20 to 40% too narrow, by our tests, and can be under half the real one."]}, "run_times": {"this_property": ["Drawing of randomly displaced supercells: 2 s on 4 vCPUs (Intel Xeon).", "r²SCAN single point, 84 runs: from 6 s (51 atoms, 2×2×2 k-mesh) to 59 s (85 atoms, 12 k-points) on 16 vCPUs, summing to 27 min.", "r²SCAN single point, 2 runs (51 atoms, 6 k-points): 22 to 24 s each on 4 vCPUs (Intel Xeon).", "r²SCAN DFPT permittivity and Born charges with their ground state (17 atoms, 150 k-points, further k-points of its own for the field's response): 1.7 min on 16 vCPUs (Intel Xeon).", "phono3py, harmonic phonons, after a fit of force constants to given forces (17 atoms, 350 q-points): 92 s on 16 vCPUs (AMD EPYC).", "phono3py, phonon Boltzmann transport by relaxation times with three-phonon scattering, after a fit of force constants to given forces (17 atoms, 350 q-points): 2.2 min on 16 vCPUs (AMD EPYC).", "Together these used 8.7 vCPU-hours."]}}